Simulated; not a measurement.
{"formula": "Li6MgBr8", "space_group": "Fm-3m", "property": "Bader charges", "method": {"name": "r²SCAN, with Bader's analysis of the density", "program": "our DFT code", "known_error": "In our tests on over 100 crystals, our DFT code's and VASP's mean charges of an element differed by 0.01 e in the median, and by about 0.3 e at most, in perchlorates, where our DFT code's match a calculation with all the electrons."}, "notes": ["A Bader charge is not an oxidation state: in a salt it's usually smaller, and in an alloy it also counts how the atoms share the space.", "Our own script averages the atoms' charges, and gives any maximum of the density on a bond between two like atoms of a non-metal or metalloid to those atoms.", "The remaining notes are on the crystal's structure and ground state.", "The gap of a halide in r²SCAN is typically 25 to 35% too narrow, by our tests."], "structure": {"cell": {"a": 10.98}, "sites": [["Li", "24d", 0, 0.25, 0.25], ["Mg", "4a", 0, 0, 0], ["Br", "8c", 0.25, 0.25, 0.25], ["Br", "24e", 0.2433, 0, 0]], "relaxed_in": "r²SCAN", "starting_structure": "a calculated one from the Materials Project"}, "values": {"mean_charges_e": {"Li": 0.91, "Mg": 1.71, "Br": -0.9}, "mean_basin_volumes_Å3": {"Li": 3.9, "Mg": 5.8, "Br": 37.6}}, "ground_state": {"method": "r²SCAN", "program": "our DFT code", "energy_above_hull_meV_per_atom": 4, "magnetic_order": "none"}, "run_times": {"this_property": ["Our DFT code, r²SCAN single point with Bader charges (15 atoms, 5×5×5 k-mesh): 13 s on 4 vCPUs (AMD EPYC)."]}}